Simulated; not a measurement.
{"step": "Al(CH3CH(CH2)CH3)2(CH3CH(CH3)O)* → Al(CH3CH(CH2)CH3)(CH3CH(CH3)O)* + CH3CH(CH2)CH3*", "abbreviations": {"CH3CH(CH2)CH3": "isobutyl, C4H9"}, "face": "Al₃Ti(110)", "about": "Part of a network of reactions for the thermal atomic layer deposition of Al3Ti on itself. The slab was cut from the crystal at rev-vdW-DF2's lattice (a = 3.833, c = 8.610 Å), and is 8.1 Å thick, with its lowest 57% of atoms held and Al outermost. In rev-vdW-DF2 it had the lowest surface energy of 23 endings of 9 low-index faces that aren't polar, each in its smallest cell, at chemical potentials midway between those of the film's equilibria with its two neighbouring solids. In rev-vdW-DF2's tests of this slab with Cl, CO and an adatom, a finer k-mesh than the energies' moved an energy of adsorption by up to 0.03 eV (1.9%), a wider cell (where the site was the same) by 0.007 eV (0.5%), and more held layers by 0.07 eV (4.5%), where the percentages are of those energies' mean size.", "method": "Plane-wave PAW DFT in our DFT code. rev-vdW-DF2 made the structures and vibrations, from starts that learned potentials proposed, and r²SCAN+rVV10, optB88-vdW and RPBE are single points on those structures. optB88-vdW is close kin to rev-vdW-DF2, so their agreement shows little, and RPBE has no dispersion, so it binds large fragments too weakly. A star marks what is adsorbed. Each fragment is alone in its cell on a clean face, where a film that grows is crowded and rough. Energies are electronic, with no zero-point energy unless they say so. The slab is Al88Ti24, with its lowest 64 atoms held, in a cell of 1.87 nm² by 27.5 Å, with a dipole correction. Its k-mesh is 2×2 shifted for structures and 2×2 shifted for energies, which are extrapolated from a Gaussian smearing of 0.2 eV. Each energy had a search for lower electronic states. rev-vdW-DF2's also tested for a magnet, and the other methods have spin only where it found one. Wavenumbers are with the slab held still, so by the reduced mass the stretch of a bond to one of its atoms is too low, by up to about half where that atom is much the lighter. Reactants and products are each at their lowest found, and apart, from runs that aren't among those timed here. Free molecules and solids were relaxed in rev-vdW-DF2 too, in cells and meshes of their own, and each method has one cutoff for them and the slab. Atoms count as bonded within 1.22 times the sum of their covalent radii plus 0.1 Å, and hollows of different stacking aren't told apart.", "search": "The learned potential PET-MAD began 18 scans and 40 guesses with the bonds half made, and refined the lowest, which it also tried at 24 other places. Another learned potential climbed from 32 copies of the lowest tops. DFT tried 3 of the lowest paths, and a lower one may exist. Moves between sites and conformers are taken to be faster than the step. One calculator jumped between all these structures, which is the likely cause of any warning on its trajectory's energy.", "known_errors": ["Against 15 barriers of small molecules on Ru, Rh, Ir and NiAl, derived from measurements (three are those of functionals that match molecular beams, one of them RPBE), the mean absolute error was 0.41 eV (46% of the mean size) in rev-vdW-DF2, 0.50 (55%) in r²SCAN+rVV10, 0.35 (39%) in optB88-vdW and 0.16 (18%) in RPBE. On average rev-vdW-DF2 put the 7 from the gas 0.56 eV (77%) too low, the 5 splittings on the surface 0.29 eV (31%) too low and the 3 recombinations 0.28 eV (22%) too high. In rev-vdW-DF2, 29 differences between them of over 0.2 eV (0.87 on average) were 58% off, and 86% had the right sign. So rev-vdW-DF2 missed our pass mark (0.2 eV and 25%, with differences under 50% off and 85% right in sign). RPBE met it. Trends between faces are barely tested. No measured case had a halogen, a precursor or a large ligand, or was on Mo or a silicide.", "In all 26 whole reactions that were checked against tabulated enthalpies (of metal halides, carbonyls and RuO₄), all four methods put the way from the gaseous precursor to the film too far uphill, by a mean 1.6 to 1.9 eV a molecule (47% to 57% of the mean size). Their spread doesn't show this error, and how it's shared among the steps is unknown.", "A random 162 steps were searched again on PET-MAD alone, about three times as hard and from another seed. In rev-vdW-DF2 its top was over 0.1 eV lower (about 14% of a typical barrier) in 24, and that much higher in 11. Only 10 of the lower ones were converged saddles that lead to the products, and those were at most 0.5 eV lower.", "As a test of the program alone, VASP made r²SCAN+rVV10 single points on the same structures for 1099 steps of smaller fragments without spin. Its barriers differed from our DFT code's by a mean 0.004 eV (0.6% of their mean size), and by at most 0.03."], "outcome": "On the lowest proposed path DFT found no saddle, and its start relaxed straight to the products. The top is no stationary point: DFT relaxed it with its reacting coordinates held where PET-MAD's path was highest, and with springs on any other bond within the adsorbate that was about to part.", "top_above_the_reactants_eV": {"rev-vdW-DF2": 0.0, "r²SCAN+rVV10": -0.08, "optB88-vdW": 0.03, "RPBE": 0.16, "range": "0.24 eV, of values near zero (0.11 eV without RPBE)"}, "top_above_the_free_molecule_eV": {"rev-vdW-DF2": -1.99, "r²SCAN+rVV10": -2.16, "optB88-vdW": -2.08, "RPBE": -0.15, "range": "2.01 eV, 126% of their mean size (0.17 eV without RPBE)", "signs": "agree"}, "reaction_energy_eV": {"rev-vdW-DF2": -0.24, "r²SCAN+rVV10": -0.23, "optB88-vdW": -0.19, "RPBE": -0.43, "range": "0.24 eV, 88% of their mean size (0.05 eV without RPBE)", "signs": "agree"}, "rates": {"about": "By transition-state theory, at kT/h over the highest in free energy of the top and the two sides, with no tunnelling, diffusion or count of equivalent paths. Where two fragments meet, a constant is per site, and is to be multiplied by both coverages. The adsorbate's atoms vibrate harmonically on a rigid slab, with imaginary modes and those under 50 cm⁻¹ raised to that, which understates the entropy of what is loosely bound.", "°C": [200, 300, 400], "forward": {"rev-vdW-DF2_zero_point_change_to_the_top_eV": 0.0, "rev-vdW-DF2_prefactor_over_the_top_at_300_°C_per_s": "7.3e+11", "log10_rate_constant_per_s": {"rev-vdW-DF2": [11.9, 11.9, 11.9], "r²SCAN+rVV10": [12.7, 12.6, 12.5], "optB88-vdW": [11.5, 11.6, 11.6], "RPBE": [10.2, 10.5, 10.7], "range": [2.5, 2.1, 1.8], "range_without_RPBE": [1.2, 1.0, 0.9]}}, "backward": {"rev-vdW-DF2_zero_point_change_to_the_top_eV": 0.0, "rev-vdW-DF2_prefactor_over_the_top_at_300_°C_per_s": "5.4e+11", "log10_rate_constant_per_s": {"rev-vdW-DF2": [9.2, 9.7, 10.0], "r²SCAN+rVV10": [10.0, 10.3, 10.5], "optB88-vdW": [9.3, 9.7, 10.0], "RPBE": [5.4, 6.5, 7.3], "range": [4.6, 3.8, 3.2], "range_without_RPBE": [0.8, 0.6, 0.5]}}, "from_the_gas": {"about": "Of an ideal gas that is trapped at every collision, and then either leaves or takes this step, on 15 sites a nm².", "collisions_per_site_and_s_at_10_Pa": [5700.0, 5200.0, 4800.0], "log10_chance_per_collision": {"rev-vdW-DF2": [0.0, 0.0, 0.0], "r²SCAN+rVV10": [0.0, 0.0, 0.0], "optB88-vdW": [0.0, 0.0, 0.0], "RPBE": [-5.9, -6.1, -6.2], "range": [5.9, 6.1, 6.2], "range_without_RPBE": [0.0, 0.0, 0.0]}}}, "in_rev-vdW-DF2": {"apart": {"Al(CH3CH(CH2)CH3)2(CH3CH(CH3)O)*": "Al to 2 Al and 1 Ti; O to 1 Al", "Al(CH3CH(CH2)CH3)(CH3CH(CH3)O)*": "Al to 4 Al and 1 Ti; O to 1 Al", "CH3CH(CH2)CH3*": "C to 1 Al"}, "along_the_path": {"top": {"eV_against_the_top_on_the_structures_mesh": 0.0, "parting_Al1–C15_Å": 2.47, "bonded": "Al to 4 Al and 1 Ti; C to 1 Al; O to 1 Al"}, "after": {"eV_against_the_top_on_the_structures_mesh": -0.19, "parting_Al1–C15_Å": 3.42, "bonded": "Al to 4 Al and 1 Ti; C to 1 Al; O to 1 Al"}}, "at_the_top": {"bonds_to_the_slab_Å": {"Al1–Al(s)": [2.73, 2.85, 3.05, 3.06], "Al1–Ti(s)": [2.8], "C15–Al(s)": [2.15], "O38–Al(s)": [1.9]}, "own_bonds_Å": {"Al1–C2": 2.0, "C2–C5": 1.54, "C5–C7": 1.53, "C5–C11": 1.53, "Al1–C15": 2.47, "C15–C18": 1.54, "C18–C20": 1.53, "C18–C24": 1.53, "C28–C32": 1.52, "C32–C34": 1.52, "Al1–O38": 1.9, "C32–O38": 1.47}, "bader_charge_e": -1.1, "bader_charges_e": {"Al1": 1.44, "C2": -0.65, "C5": 0.08, "C7": 0.02, "C11": 0.02, "C15": -0.79, "C18": 0.09, "C20": 0.0, "C24": 0.02, "C28": 0.01, "C32": 0.46, "C34": 0.02, "O38": -1.44}, "work_function_eV": {"clean": 4.31, "with_it": 3.88}, "d_band_centre_of_the_bonded_atoms_when_clean_eV": 1.23, "largest_move_of_a_slab_atom_Å": 0.26, "wavenumbers_cm-1": "79i 34 44 52 53 63 77 79 86 92 102 121 131 146 168 187 195 224 227 242 249 252 270 302 312 340 363 373 387 395 403 417 429 492 545 561 598 627 800 803 810 889 897 899 901 909 917 930 940 943 979 1005 1049 1052 1085 1119 1141 1143 1155 1158 1162 1185 1192 1289 1292 1305 1308 1312 1326 1337 1341 1347 1359 1360 1363 1370 1384 1422 1424 1425 1432 1433 1435 1439 1444 1446 1446 1447 1454 2827 2828 2862 2900 2901 2912 2914 2918 2925 2926 2931 2932 2947 2963 2975 2982 2982 2984 2988 2991 2994 3000 3002 3017 3032", "structure_Å": "Al1 0.00 0.00 1.52; C2 0.87 -1.01 3.01; H3 0.61 -0.56 4.00; H4 0.30 -1.96 2.98; C5 2.37 -1.36 3.00; H6 2.67 -1.58 1.96; C7 2.65 -2.63 3.81; H8 3.71 -2.90 3.77; H9 2.37 -2.49 4.87; H10 2.07 -3.48 3.43; C11 3.23 -0.21 3.51; H12 4.30 -0.47 3.50; H13 3.12 0.70 2.90; H14 2.96 0.05 4.55; C15 0.42 2.28 2.39; H16 0.92 3.26 2.21; H17 1.26 1.67 2.77; C18 -0.59 2.50 3.53; H19 -1.00 1.52 3.84; C20 -1.76 3.39 3.13; H21 -1.40 4.38 2.80; H22 -2.45 3.56 3.98; H23 -2.35 2.94 2.31; C24 0.14 3.09 4.75; H25 0.95 2.42 5.09; H26 0.60 4.05 4.48; H27 -0.54 3.26 5.59; C28 -2.73 -2.25 3.15; H29 -1.81 -2.83 2.97; H30 -3.15 -2.56 4.12; H31 -3.46 -2.49 2.37; C32 -2.45 -0.75 3.17; H33 -1.70 -0.53 3.95; C34 -3.71 0.07 3.42; H35 -4.49 -0.19 2.68; H36 -4.10 -0.15 4.42; H37 -3.51 1.14 3.35; O38 -1.83 -0.34 1.90; Ti(s) 0.10 -0.09 -1.28; Al(s) 2.49 0.73 -0.09; Al(s) -2.35 -0.85 0.15; Al(s) -0.16 -2.60 -0.08; Al(s) 0.26 2.40 0.24"}}, "notes": ["Whatever has over nine atoms other than H is in a wider cell than the rest. Each energy is taken against its own cell's clean slab.", "No barrier was sought between the gas and its adsorbed state.", "In r²SCAN+rVV10 the top lies below the reactants or the products, so the barrier is only the rise to the higher of those."], "run_times": ["a search for a fragment's poses with the learned potential PET-MAD (150 atoms): 1,498 s on 16 vCPUs (AMD EPYC).", "a search for a step's saddles with the learned potential PET-MAD (150 atoms): 2,741 s on 16 vCPUs (AMD EPYC).", "rev-vdW-DF2 search for a saddle and its ends in our DFT code, with the learned potential PET-MAD choosing the steps (150 atoms): 1,219 s on 16 vCPUs (AMD EPYC).", "rev-vdW-DF2 relaxation of a slab in our DFT code (112 atoms): 39 s on 16 vCPUs (AMD EPYC).", "rev-vdW-DF2 single point on a slab in our DFT code, with a search for lower electronic states, 3 runs (112 to 150 atoms): 21 to 252 s each on 16 vCPUs (AMD EPYC).", "r²SCAN+rVV10 single point on a slab in our DFT code, with a search for lower electronic states, 2 runs (112 to 150 atoms): 112 to 121 s each on 16 vCPUs (AMD EPYC).", "optB88-vdW single point on a slab in our DFT code, with a search for lower electronic states, 2 runs (112 to 150 atoms): 41 to 124 s each on 16 vCPUs (AMD EPYC, Intel Xeon).", "RPBE single point on a slab in our DFT code, with a search for lower electronic states, 2 runs (112 to 150 atoms): 27 to 90 s each on 16 vCPUs (AMD EPYC, Intel Xeon).", "searches for saddles and their ends with a learned potential, and not DFT (150 atoms): 32 s on one shared H100.", "rev-vdW-DF2 force constants of an adsorbate by finite differences in our DFT code, 7 runs (150 atoms): 600 to 2,500 s each on 16 vCPUs (AMD EPYC, Intel Xeon)."]}